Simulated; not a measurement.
{"formula": "SrS", "space_group": "Pm-3m", "property": "lattice thermal conductivity", "of": {"temperature_K": 600}, "method": {"name": "the phonons' Boltzmann equation with three-phonon, four-phonon and isotope scattering, and wave-like tunnelling between branches, on forces from r²SCAN", "program": "The DFT code, phono3py 4.13 and FourPhonon 1.3, with our own scripts for the force constants", "known_error": "In our tests near 300 K, some in PBEsol, crystals that were too anharmonic for this method or had imaginary modes came out at 0.3 to 4 times the measured value."}, "notes": ["Wavevectors q are in the reciprocal axes of the conventional cell.", "The remaining notes are on the crystal's structure and ground state.", "A real form can lie above another if it is made at high pressure or temperature. DFT can also misrank two forms, as r²SCAN puts rutile above anatase, and hcp Co above bcc.", "The gap in r²SCAN is typically 20 to 30% too narrow, by our tests."], "caution": "Some of these results are doubtful; see the notes after them.", "values": {"conductivity_W_per_m_K": null}, "structure": {"cell": {"a": 3.652}, "sites": [["Sr", "1a", 0, 0, 0], ["S", "1b", 0.5, 0.5, 0.5]], "relaxed_in": "r²SCAN", "starting_structure": "a calculated one from the Materials Project"}, "ground_state": {"method": "r²SCAN", "program": "dft", "energy_above_hull_meV_per_atom": 302, "magnetic_order": "none"}, "notes_on_the_results": {"notes": ["The conductivity isn't settled, since at 600 K the calculated widths of its phonons are on average 30.2% of their frequencies, counting none as over 100%, and we trust this perturbation theory only up to 8%. The fitted force constants give no imaginary phonon.", "The solution itself came to 1.10 W/(m K), as a mean over directions. That and the figures below may be far off, and count as no values. In our tests, crystals that were too anharmonic mostly came out at 0.4 to 0.9 times their measured conductivities, but CuI at 4 times. The force constants were fitted to the forces in 72 randomly displaced supercells, with Born charges found by perturbation theory with r²SCAN.", "The heat capacity is 1.68 MJ/(m³ K). In displacements as large as classical thermal motion's, the cubic forces are 23% of the harmonic ones. The strongest bonds set that figure, which says little of a loosely held atom. Over all the modes, most of which carry little heat, the phonons' widths are on average 30.2% of their frequencies. Four-phonon collisions make 33% of the scattering of those that carry the heat.", "Half of the heat is carried by phonons below 72 cm⁻¹, and nine tenths below 169, in a spectrum that reaches 271. Half is carried by free paths of over 0.86 nm, in modes that hold 11% of the heat capacity. Half is carried by phonons that are faster than 3.4 km/s, and half by those that live longer than 0.27 ps. These medians follow whichever modes still carry the heat, so more scattering can raise them.", "By frequency, 21% of the heat is carried below 40 cm⁻¹, and from there, in steps of 20 cm⁻¹, the shares are 19, 16, 13, 10, 5, 5, 4 and 3%, with 5% above 200. By branch, counted from the lowest at each wavevector, they are 32, 30, 20, 8, 7 and 3%.", "These are the 8 modes with the largest shares of the heat on this mesh of 9,261 wavevectors, each with its number of equivalent wavevectors, its frequency, speed and lifetime, and their joint share: branch 3 at q = (1/21, 0, 0), ×6, 27 cm⁻¹, 6.1 km/s, 7.8 ps, 3.7%; branch 2 at q = (1/21, 1/21, 0), ×12, 26 cm⁻¹, 4.2 km/s, 3.8 ps, 1.4%; branch 2 at q = (2/21, 1/21, 0), ×24, 29 cm⁻¹, 5.4 km/s, 1.1 ps, 1.1%; branch 2 at q = (1/7, 2/21, 1/21), ×48, 52 cm⁻¹, 4.9 km/s, 0.65 ps, 1.0%; branch 3 at q = (2/21, 1/21, 0), ×24, 53 cm⁻¹, 5.8 km/s, 0.80 ps, 1.0%; branch 1 at q = (1/7, 2/21, 1/21), ×48, 31 cm⁻¹, 4.5 km/s, 0.74 ps, 0.9%; branch 2 at q = (2/21, 2/21, 1/21), ×24, 50 cm⁻¹, 3.5 km/s, 2.0 ps, 0.8%; branch 3 at q = (2/21, 1/21, 1/21), ×24, 53 cm⁻¹, 5.7 km/s, 0.67 ps, 0.8%. The modes nearest Γ also stand for the longer waves that the mesh misses, so their shares, and those of the lowest frequencies, depend on the mesh. The four-phonon rates are sampled at random, so the lifetime and share of a mode that is scattered mostly that way can be far off.", "It would be 48% higher without four-phonon scattering, the same with one isotope of each element, and 3% lower by relaxation times, which treat every collision as resisting the flow. Tunnelling between modes gives 27% of it, or 0.30 W/(m K), which is left out of the shares of the heat above. Our own correction for the longest sound waves, which phono3py's mesh samples poorly, gives 2% of the conductivity. In grains of 100 nm, whose walls scatter every phonon, it is 1.07 W/(m K), or 97% as much. That includes 0.30 W/(m K) of tunnelling, which was calculated again with the walls' scattering added to the modes' widths. Of the heat in those grains, tunnelling aside, half is carried below 76 cm⁻¹ and nine tenths below 171, and the lowest three branches carry 81%. Tunnelling isn't calculated again for the mean values without four-phonon scattering and with one isotope of each element, but is held at 0.30 W/(m K).", "By the fitted force constants, the lowest optical mode at Γ is 125 cm⁻¹, with 73% of its kinetic energy on S and 27% on Sr; and the lowest mode of the waves that double the cell, at M, is 14 cm⁻¹, with 100% of its kinetic energy on Sr. Under 40 cm⁻¹ the fit can be off by tens of cm⁻¹, and can hide a weak instability. A mode can be low because its atoms are heavy, so these shares needn't show which atom is held most loosely.", "At 600 K its phonons are strongly damped. Heat then also shifts their frequencies, which is left out, and can change the value by a third or more.", "A separate calculation of its harmonic spectrum, by frozen waves, found no imaginary mode at its own wavevectors.", "The remaining notes are on the crystal's structure and ground state.", "The crystal lies 302 meV per atom above another structure of this formula, a measured one (COD 7101265) in space group Fm-3m."]}, "run_times": {"this_property": ["Drawing of randomly displaced supercells: 1 s on 4 vCPUs (Intel Xeon).", "r²SCAN single point, 68 runs: from 8 s (18 atoms, 12 k-points) to 21 s (26 atoms, 16 k-points) on 4 vCPUs (AMD EPYC), summing to 17 min.", "r²SCAN single point, 8 runs: from 7 s (32 atoms, 12 k-points) to 15 s (30 atoms, 3×3×3 k-mesh) on 16 vCPUs (AMD EPYC), summing to 87 s.", "r²SCAN DFPT permittivity and Born charges with their ground state (2 atoms, 500 k-points, further k-points of its own for the field's response): 10 s on 4 vCPUs (AMD EPYC).", "phono3py and FourPhonon, phonon Boltzmann transport with three-phonon scattering and randomly sampled four-phonon processes, after a fit of force constants to given forces (2 atoms, 9,261 three-phonon q-points): 2.2 min on 16 vCPUs (Intel Xeon).", "Together these used 2.1 vCPU-hours."]}}